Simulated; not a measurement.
{"formula": "ZnGa2S4", "space_group": "R-3m", "property": "spin–orbit splittings at the band edges", "method": {"name": "r²SCAN with spin–orbit coupling", "program": "dft", "known_error": "In our tests on 11 semiconductors with no atom heavier than tellurium, r²SCAN's split-off energies were typically 5% under the measured ones (in Carrier and Wei, arXiv:cond-mat/0403409), while its gaps are usually too narrow, and its spin splittings have had only one test against measurement (Sakano et al., arXiv:1205.3005)."}, "notes": ["The bands, and so the gap, were made self-consistent with spin–orbit coupling, with no atom moved.", "The crystal has an inversion, which with time reversal keeps every level twofold, so no band's spins are split.", "Coordinates of k are in the reciprocal axes of the conventional cell.", "The remaining notes are on the crystal's structure and ground state.", "The gap in r²SCAN+rVV10 is typically 20 to 30% too narrow, by our tests."], "caution": "The crystal's structure or ground state is in some doubt; see the notes after the results.", "values": {"r²SCAN_gap_without_the_coupling_eV": 1.57, "r²SCAN_gap_with_the_coupling_eV": 1.57, "valence_top_at": "near k = (0, 0.17, 1)", "conduction_bottom_at": "Γ", "valence_spin_splitting_meV": 0, "valence_spin_splitting_coefficient_α_eV_Å": 0, "conduction_spin_splitting_meV": 0, "conduction_spin_splitting_coefficient_α_eV_Å": 0}, "structure": {"cell": {"a": 3.662, "c": 36.415}, "sites": [["Zn", "3a", 0, 0, 0], ["Ga", "6c", 0, 0, 0.2378], ["S", "6c", 0, 0, 0.1231], ["S", "6c", 0, 0, 0.2979]], "relaxed_in": "r²SCAN+rVV10", "starting_structure": "a calculated one from the Alexandria database"}, "ground_state": {"method": "r²SCAN+rVV10", "program": "dft", "energy_above_hull_meV_per_atom": 83, "magnetic_order": "none"}, "notes_on_the_results": {"notes": ["Without the coupling, neither edge is a threefold level that lies clear of the other bands, so no split-off energy is given.", "The remaining notes are on the crystal's structure and ground state.", "The crystal lies 83 meV per atom above another structure of this formula, one from the Materials Project in space group I-4."]}, "run_times": {"this_property": ["r²SCAN single point, 2 runs (7 atoms): 7 s (100 k-points) and 10 s (289 k-points) on 4 vCPUs (Intel Xeon).", "r²SCAN single point with band energies, 2 runs (7 atoms, 100 k-points): 6 s (bands at 14 k-points) and 10 s (bands at 60 k-points) on 4 vCPUs (Intel Xeon).", "r²SCAN+SOC single point with band energies (7 atoms, 100 k-points, with a search for the band edges over many further k-points): 14 s on 16 vCPUs (Intel Xeon).", "Together these used 5.9 vCPU-minutes."]}}